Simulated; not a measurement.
{"formula": "Ca2V3O8", "space_group": "P6_3", "property": "magnetic ground state among collinear orders", "method": {"name": "r²SCAN+U (U = 1 eV on V)", "program": "dft", "known_error": "On oxides and halides with a U in our tests, it told rightly whether a magnet has a net moment or is an antiferromagnet in 158 of 184, missed measured ordered moments by 0.3 μB on average, and gave an order to 10 of 11 that really have none. Its competing phases and elements may have used one too. Put on one zero, their energies agreed within 0.13 meV per atom in nine of ten, but about one magnetic run in fifty ended in another state."}, "notes": ["The moments are spins alone, and a site's is that within a sphere whose radius is about 0.4 of its atom's shortest bond.", "A label such as O4 counts that element's sites, in the structure's order.", "A U can give moments to a compound with one d electron that really has none, as it does the metal SrVO₃, and VO₂, whose ions really pair."], "caution": "Some of these results are doubtful; see the notes after them.", "structure": {"cell": {"a": 5.962, "c": 10.506}, "sites": [["Ca", "2b", "1/3", "2/3", 0], ["Ca", "2b", "1/3", "2/3", 0.4158], ["V", "6c", 0.1484, 0.3265, 0.6904], ["O", "2a", 0, 0, 0.091], ["O", "2b", "1/3", "2/3", 0.7876], ["O", "6c", 0.0429, 0.5347, 0.589], ["O", "6c", 0.137, 0.8284, 0.2832]], "relaxed_in": "r²SCAN+U (U = 1 eV on V)", "starting_structure": "a calculated one from the Alexandria database"}, "values": {"magnetic_order": "antiferromagnetic", "kind_of_order_is_decided_in_this_method": true, "net_moment_μB_per_formula_unit": 0.0, "site_moments_μB": {"V": [0.76, -0.76], "O4": [0.06, -0.06]}, "list_of_orders": [{"order": "the ground state's order (spins opposed in 2/3 of the V–V pairs at 2.92 Å, none at 3.05 Å and 1/3 at 5.52 Å)", "energy_meV_per_magnetic_atom": -2.0}, {"order": "spins opposed in 2/3 of the V–V pairs at 2.92 Å, 2/3 at 3.05 Å and 1/3 at 5.52 Å", "energy_meV_per_magnetic_atom": -0.9}, {"order": "spins opposed in none of the V–V pairs at 2.92 Å, 2/3 at 3.05 Å and none at 5.52 Å", "energy_meV_per_magnetic_atom": -0.2}, {"order": "spins opposed in none of the V–V pairs at 2.92 Å, 2/3 at 3.05 Å and all at 5.52 Å", "energy_meV_per_magnetic_atom": -0.2}, {"order": "parallel spins", "energy_meV_per_magnetic_atom": 0}]}, "ground_state": {"method": "r²SCAN+U", "program": "dft", "energy_above_hull_meV_per_atom": 129}, "notes_on_the_results": {"notes": ["By their coarse meshes of k-points, the list's energies can be several meV off.", "Another structure of this formula, one from the Materials Project in space group C2/m, lies 106 meV per atom below the crystal.", "Spins are opposed in 2/3 of the V–V pairs at 2.92 Å and in none at 3.05 Å.", "This is the lowest state found from 14 collinear starts. The list's distances and energies, per V, are from rougher runs with fewer k-points, on the structure relaxed from parallel spins. With the full k-points, and relaxed only where that promised a gain, this state lies 2.0 meV per V below parallel spins. Relaxing this order promised next to no gain, so its structure is the one to which the parallel start relaxed. The list leaves out further states, from +0.1 up.", "The electrons with a U may settle in several states, and this is the lowest that a search found in this cell."]}}